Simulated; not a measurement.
{"formula": "NaV2O5", "space_group": "Pmmn", "property": "the electronic and static permittivities, Born charges and optical vibrations at Γ", "method": {"name": "the dielectric response, starting from the crystal as relaxed in PBE0", "program": "our DFT code", "as_run": ["Our DFT code calculated the response to a field and the vibrations at Γ by perturbation theory in PBE0, for the relaxed crystal, in its magnetic order and averaged over that order's domains. The force constants come from a coarser k-mesh than usual, on which soft polar vibrations come out too soft."], "in_general": "Perturbation theory gives the electronic permittivity and, except in most magnets, the Born charges. Where it can't take the ground state's functional, another stands in. Harmonic vibrations give the ions' part. Against measurements, r²SCAN's electronic permittivity was typically 5% off (HSE06's 2%), at worst 31% high or 66% low, and the top frequency 3%. Across 120 crystals, r²SCAN's static permittivity was typically 4% off below 20, and 21% above. Our DFT code gives the electrons' response and force constants. A repeat uses VASP. Our own scripts take slopes where runs give only forces or Berry phases, impose symmetry and sum rules, find the modes, and apply Gonze and Lee's formulas."}, "caution": "Some of these results are doubtful; see the notes after them.", "structure": {"origin_choice": 2, "cell": {"a": 3.58, "b": 11.213, "c": 4.993}, "sites": [["Na", "2a", 0.25, 0.25, 0.1274], ["V", "4e", 0.25, 0.6, 0.4007], ["O", "2b", 0.25, 0.75, 0.5296], ["O", "4e", 0.25, 0.0717, 0.4823], ["O", "4e", 0.25, 0.6189, 0.085]], "relaxed_in": "PBE0", "starting_structure": "a measured one from the Crystallography Open Database"}, "values": {"electronic_permittivity": null, "static_permittivity": null, "refractive_index": null, "birefringence": null, "lowest_optical_vibration_at_Γ_in_cm⁻¹": null, "highest_vibration_at_Γ_without_the_longitudinal_shift_in_cm⁻¹": null, "highest_vibration_at_Γ_with_the_longitudinal_shift_in_cm⁻¹": null}, "notes_on_the_results": {"notes": ["Our DFT code calculated the response to a field and the vibrations at Γ by perturbation theory in PBE0, for the relaxed crystal, in its magnetic order and averaged over that order's domains. The force constants come from a coarser k-mesh than usual, on which soft polar vibrations come out too soft.", "This tool's values are printed only as calculated, and are too unsure to count as results. The response to a field didn't converge with the k-points of our usual mesh, and a run on a finer one gave no result. It has a soft vibration that may be polar, which may need a finer k-mesh than is used for a cell of this size.", "Electronic permittivity ε∞, with the ions held: 3.87 along a, 53.29 along b and 3.07 along c, with a mean of 20.08. Well below the gap and above the vibrations, the mean gives a refractive index of 4.481, and the birefringence is 5.548.", "Born charges in e, as means over directions: Na −0.46 (principal values −3.91, +1.09 and +1.45), V −4.35 (principal values −22.35, +4.25 and +5.06), O1 +22.44 (principal values −1.01, −0.87 and +69.21), O2 −6.88 (principal values −19.17, −3.68 and +2.21), O3 +0.23 (principal values −7.33, −0.68 and +8.70).", "The static permittivity is too unsure to count as a result. A vibration at Γ is imaginary, at 1966i cm⁻¹, so in PBE0 the crystal would distort, unless zero-point motion or heat holds it. The ions' response holds only at a minimum. Moving the atoms along the vibration at 1966i cm⁻¹ would lower the space group to Pmn2_1. From the electrons and the real vibrations alone, the static permittivity would be 8.67 along a, 60.6 along b and 6.11 along c, with a mean of 25.1.", "Optical vibrations at Γ, without the longitudinal shift, run from 1966i to 1059 cm⁻¹, and number 45. Other imaginary ones lie at 503i cm⁻¹. The lowest one's kinetic energy is 92% O, and the highest one's 74% O and 26% V. With the field that a long polar wave brings, the highest frequency in any direction is 1111 cm⁻¹.", "By site, the lowest vibration's kinetic energy is 74% O1 and 11% O2."], "on_the_method": {"caveats": ["This tool's values are printed only as calculated, and are too unsure to count as results. The response to a field didn't converge with the k-points of our usual mesh, and a run on a finer one gave no result. It has a soft vibration that may be polar, which may need a finer k-mesh than is used for a cell of this size.", "The static permittivity is too unsure to count as a result. A vibration at Γ is imaginary, at 1966i cm⁻¹, so in PBE0 the crystal would distort, unless zero-point motion or heat holds it.", "Other imaginary ones lie at 503i cm⁻¹."]}}, "run_times": {"this_calculation": ["Our DFT code, PBE0 DFPT Γ-point phonons with their ground state (32 atoms, 12 k-points, spin-polarised): 6.7 h on 32 vCPUs (Intel Xeon).", "Our DFT code, PBE0 single point (32 atoms, 18 k-points, spin-polarised): 5.0 min on 16 vCPUs (AMD EPYC).", "Our DFT code, PBE0 DFPT permittivity and Born charges with their ground state (32 atoms, 18 k-points, spin-polarised): 33 min on 32 vCPUs (AMD EPYC).", "Our DFT code, PBE0 DFPT permittivity and Born charges with their ground state, unfinished (32 atoms, 84 k-points, spin-polarised): 18 h on 32 vCPUs (Intel Xeon).", "Together these used 806 vCPU-hours."]}}